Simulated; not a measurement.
{"formula": "BiScO4", "space_group": "Cmmm", "property": "point defect", "of": {"defect": "W on Bi's site"}, "method": {"name": "DD-RSH-CAM supercell at one k-point, with the atoms held where r²SCAN left them after a search in PBEsol, and corrected for its size", "program": "VASP 6.6.1, with our DFT code for the band gap and the permittivities, and pydefect 0.10.1 for the correction", "known_error": "Seventeen donors' levels were 0.19 eV from measured ones on average, but the six deeper than 0.1 eV were 0.4 off and the worst 1.7."}, "notes": ["Charges from +1 to −1 were calculated, in a supercell of 72 atoms whose images lie 9.7 Å apart. There, at one mean-value k-point, away from Γ, VASP relaxed ten defect structures with PBEsol, and then, with r²SCAN, the best at each charge that the defect held. A relaxation stops, often at its first step in the second functional, once it is predicted to gain under 4 meV more in the first or 8 meV in the second, and that gain is counted. One that runs out of steps may have up to 50 meV left. The size correction (after Kumagai and Oba) uses a static permittivity of 16.5 to 17.6 by axis.", "Where W has a partly filled d or f shell, its levels are less sure, since its structures and spins come from semilocal functionals, and a hybrid too can misplace such a shell.", "Each charge's spin was chosen at a k-point that splits degenerate levels, and in PBEsol unless another came close there, so a higher one may be the true one. Only the nearest neighbours are listed, so longer bonds may be left out.", "In our tests on nine oxides of Zn, Cd or main-group metals, DD-RSH-CAM's gap was always wider than the measured one, by 0.7 eV on average. So this gap may be too wide, and levels may lie nearer one edge or both than is given.", "Spin–orbit coupling is left out, though it is strong in the 5d shell of W, so any level or spin that involves that shell is less sure."], "caution": "Some of these results are doubtful; see the notes after them.", "structure": {"cell": {"a": 6.735, "b": 6.992, "c": 3.282}, "sites": [["Bi", "2a", 0, 0, 0], ["Sc", "2c", 0.5, 0, 0.5], ["O", "4g", 0.3059, 0, 0], ["O", "4j", 0, 0.1952, 0.5]], "relaxed_in": "r²SCAN", "starting_structure": "a calculated one from the Alexandria database"}, "values": {"host_band_gap_eV": 2.66, "stable_charges": null, "transition_levels": [{"charges": "+1/-1", "above_valence_band_eV": null, "below_conduction_band_eV": null}]}, "ground_state": {"method": "r²SCAN", "program": "our DFT code", "energy_above_hull_meV_per_atom": 22, "magnetic_order": "none"}, "notes_on_the_results": {"notes": ["VASP then ran DD-RSH-CAM on two of the defect's structures and on the perfect cell, with the atoms held. Those are the states that were stable in r²SCAN or might become so, with any other spin that lay lowest in PBEsol but that neither of the two could hold, and the hybrid hasn't tested any other charge. The valence-band top is the perfect cell's highest level, moved by r²SCAN's step from its k-point to the true top, and the gap of 2.7 eV is DD-RSH-CAM's by our DFT code. These values leave out spin–orbit coupling, which widens the ground state's gap by 0.04 eV. DD-RSH-CAM's share of exact exchange falls from 100% at short range to 18% at long range, which is the inverse of the crystal's electronic permittivity, and is half way between at 0.3 Å.", "The study in r²SCAN has these doubts. At a charge of −1, but for the move of the conduction-band bottom to HSE06's, electrons are bound hardly more deeply than in the perfect crystal, if at all, and may lie on the host. So that charge isn't counted. Whether a charge more negative than 0 is stable isn't known, since that turns on an energy that this method can't give. The hybrid ran only on its structures, so a level beside a charge of −1 isn't settled here either.", "As the Fermi level rises through the gap, the defect's charge seems to go from +1 to −1. (+1/−1) isn't settled: at a charge of 0, the search for a trapped electron found only one that has at most a quarter of its orbital on any one atom, and whose depth this method can't give. Such a carrier can still be a small polaron that one atom shares with its neighbours. By r²SCAN or r²SCAN+rVV10, with the self-interaction taken out, most that we examined had over two thirds of their orbital on seven atoms. Whatever that state's energy, the charges +1 and −1 cross 2.32 eV above the valence-band top and 0.34 eV below the conduction-band bottom, so the donor level is at least that deep. The charge of −1 may not be stable at all, since the state at a charge of 0 may lie lower.", "Counting from the valence-band top, the study from r²SCAN's energies, in HSE06's gap of 1.7 eV, has (+1/−1) unsettled at 1.73 eV. Not all of that study's levels are settled.", "At a charge of +1, it has 6 O at 1.92 to 1.98 Å, where Bi had 6 O at 2.06 to 2.13 Å. At a charge of −1, it has 6 O at 1.84 to 2.03 Å, where Bi had 6 O at 2.06 to 2.13 Å.", "At a charge of −1, DD-RSH-CAM leaves a force of 0.9 eV/Å, net of any in the perfect cell, on an atom, so that state might gain up to some tenths of an eV by relaxing.", "The remaining notes are on the crystal's structure and ground state.", "At its size, the gap in r²SCAN is typically 20 to 40% too narrow, by our tests, and can be under half the real one."]}, "run_times": {"this_property": ["Our DFT code, r²SCAN DFPT permittivity and Born charges with their ground state (6 atoms, 512 k-points, further k-points of its own for the field's response): 32 s on 16 vCPUs (AMD EPYC).", "Our DFT code, RPA@r²SCAN dielectric matrix at one q-point with its ground state (6 atoms, 8 k-points, 694 empty bands, 150 eV screening cutoff): 9 s on 4 vCPUs (AMD EPYC).", "Our DFT code, DD-RSH-CAM single point (6 atoms, 216 k-points): 24 s on 16 vCPUs (AMD EPYC).", "Our DFT code, DD-RSH-CAM's screened stand-in single point with band energies (6 atoms, 216 k-points, bands at 1 k-point): 29 s on 16 vCPUs (AMD EPYC).", "Our DFT code, r²SCAN single point (6 atoms, 128 k-points): 5 s on 4 vCPUs (AMD EPYC).", "Our DFT code, HSE06 single point with band energies (6 atoms, 216 k-points, bands at 1 k-point): 31 s on 16 vCPUs (AMD EPYC).", "Our DFT code, r²SCAN single point with band energies (6 atoms, 216 k-points, bands at 4 k-points): 6 s on 4 vCPUs (AMD EPYC).", "Our DFT code, r²SCAN DFPT Γ-point phonons, permittivity and Born charges with their ground state (6 atoms, 512 k-points, further k-points of its own for the field's response): 42 s on 16 vCPUs (AMD EPYC).", "pydefect, finite-size charge corrections, 18 runs: 2 to 3 s each on 4 vCPUs (AMD EPYC), summing to 39 s.", "Its runs, timed or not, include those on the perfect crystal, and the semilocal search for the defect's structures."]}}